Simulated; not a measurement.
{"formula": "RuPdZnSn", "space_group": "Pmmm", "property": "orbital make-up of the electronic states", "method": {"name": "r²SCAN, with Löwdin's projections of the states", "program": "our DFT code", "known_error": "In our tests on 61 crystals, our DFT code and VASP agreed within 0.05 eV on a centre and 1 point on a share nine times in ten, but another choice of orbitals often changes a share by 10 to 60% of itself, and typically moves a centre by 0.1 eV, or by 0.3 for an early metal's d and 0.7 for a metal's p."}, "notes": ["Our DFT code projects the states on free atoms' orbitals, made orthogonal by Löwdin's method, and our own script averages over energy, so counts and shares are approximate.", "A shell's centre is the mean energy of the middle 80% of its filled states, over all its element's atoms, and its marks are the means around their 10% and 90% points. Its count includes its share of the bonds, so a formally empty shell has one too.", "In our tests against measurement (in arXiv:1505.05245 and arXiv:2007.11150), r²SCAN put the d states of Zn and Cd 1.6 to 3.2 eV too high.", "Energies are from the Fermi level, and states are counted down to −12 eV, or −17 for Zn 3d, Sn 5s and Sn 5p. A shell may have gaps between its marks, so its centre is a mean and needn't be a level. Weight in a distant band can pull a mark far out, and the centre too.", "Densities of states are of both spins, and are converged to about 5%, except beside narrow peaks and in dips. Those at the Fermi level are averaged over about 0.1 eV, so beside a steep edge they take in its tail.", "The rest of the states lies in shells that aren't named, such as most elements' outer s, or in no orbital, as between the atoms. Most metals' empty p shells aren't projected on, so their neighbours' counts and shares take in part of that weight.", "These states are calculated without spin–orbit coupling, which would split Sn 5p."], "structure": {"cell": {"a": 3.199, "b": 4.333, "c": 4.434}, "sites": [["Ru", "1a", 0, 0, 0], ["Pd", "1g", 0, 0.5, 0.5], ["Zn", "1d", 0.5, 0, 0.5], ["Sn", "1f", 0.5, 0.5, 0]], "relaxed_in": "r²SCAN", "starting_structure": "a calculated one from the Alexandria database"}, "values": {"filled_shells": {"Ru 4d": {"electrons_per_atom": 7.8, "centre_eV": -2.38, "lower_mark_eV": -5.2, "upper_mark_eV": -0.9}, "Pd 4d": {"electrons_per_atom": 9.4, "centre_eV": -3.85, "lower_mark_eV": -5.9, "upper_mark_eV": -2.1}, "Zn 3d": {"electrons_per_atom": 10.0, "centre_eV": -7.6, "lower_mark_eV": -7.8, "upper_mark_eV": -7.0}, "Sn 5s": {"electrons_per_atom": 1.3, "centre_eV": -9.03, "lower_mark_eV": -10.8, "upper_mark_eV": -4.2}, "Sn 5p": {"electrons_per_atom": 2.8, "centre_eV": -4.71, "lower_mark_eV": -7.8, "upper_mark_eV": -1.7}}, "states_at_the_fermi_level_per_eV_per_atom": 0.38, "mean_states_per_eV_per_atom_in_ranges_from_the_fermi_level": {"−1.5 to 0 eV": 0.45, "−0.3 to 0 eV": 0.28, "0 to 0.3 eV": 0.47, "0 to 1.5 eV": 0.46}, "shares_at_the_fermi_level_percent": {"Ru 4d": 47, "Sn 5p": 20, "Pd 4d": 15, "Sn 5s": 2, "Zn 3d": 1, "the rest": 15}, "states_at_the_fermi_level_per_eV_per_atom_of_its_element": {"Ru 4d": 0.72, "Pd 4d": 0.23, "Zn 3d": 0.008, "Sn 5s": 0.029, "Sn 5p": 0.3}}, "ground_state": {"method": "r²SCAN", "program": "our DFT code", "energy_above_hull_meV_per_atom": 86, "magnetic_order": "none"}, "notes_on_the_results": {"notes": ["Within 1.5 eV of the Fermi level the density of states, per eV and atom and averaged over about 0.1 eV, is highest (0.81) at the lower end of that range. Within 1.5 eV of the Fermi level it is lowest (0.20) at −0.35 eV."]}, "run_times": {"this_property": ["Our DFT code, r²SCAN single point with density of states (4 atoms, 704 k-points, 4,725-point k-mesh for the density of states): 26 s on 4 vCPUs (AMD EPYC)."]}}